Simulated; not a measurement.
{"material": "amorphous SiO₂/largely crystalline HfO₂ with an oxide layer of 75% Ti and 25% Be", "family": "dipole layers between amorphous silica and largely crystalline hafnia", "design": {"dopant": "Ti", "codopant": "Be", "share": 25}, "added_cations_1e14_per_cm2": {"Be": 1.81, "Ti": 5.44}, "method": "Learned potentials made this structure. NEP89 quenched the two films, and PET-MAD relaxed them, and then, with every mass set to 25 u, melted the middle of the stack at 5000 K, held it at 3200 K for 4.5 ps, cooled it to 1400 K in 9 ps and then to 100 K, and relaxed it. r²SCAN at 500 eV (PAW, Γ point, dipole correction) then relaxed it for up to 12 steps, towards 0.12 eV/Å. Atoms tagged 0 stayed where the potentials put them, and those tagged 2 moved as one body. The undoped stacks' and crystalline oxides' values were calculated beforehand in the DFT code, with the same PAW files. A threshold shift is the vacuum step of a blank, which is the same stack with a layer of HfO₂, less this stack's.", "check_against_measurements": "This method missed its check: for six elements, differences between mean shifts were 0.32 V off, where 0.25 was allowed and predicting no change gives 0.44. That supports a large change's direction, and not its size. The other quantities are unchecked. No measured shift was compared for Be. Measured with Ti alone, in other stacks: about +0.25 V for 1 nm of its oxide (Maeng et al., Applied Physics Letters 96, 082905, 2010).", "limits": "There is no silicon channel, gate metal or fixed charge, and the layer was put at the interface by hand. The potentials have no explicit long-range electrostatics. PET-MAD's energies favour large dipoles more than r²SCAN's do, so it probably exaggerates differences between layers. The slab's free faces can set its gap. The melt's height is fixed by an assumed volume for each oxide, which the added thickness mostly repeats.", "note": "This is one small glass. Its step scatters from glass to glass by 0.6 to 1.2 V, depending on the layer, so only the mean of many is a prediction. A state's shares are as the DFT code divides it among the atoms, and another division would give other shares.", "zero_of_the_shifts": "The blank only adds HfO₂ to HfO₂, which should shift nothing, yet its vacuum step lies 0.26 ± 0.05 V from that of the stack with no layer, for an unknown cause. So the zero of these shifts is unsure by about that much, and those from the blank were mostly more negative than the measured ones. This layer's mean shift is negative from the blank and positive from the stack with no layer, so the calculation doesn't show which way it moves a threshold.", "threshold_shift_of_all_cells_V": {"mean": -0.066, "standard_error": 0.066, "cells": 126, "mean_from_the_stack_with_no_layer": 0.199}, "r2SCAN": {"vacuum_step_hafnia_less_silica_eV": -1.436, "slab_gap_eV": 3.103, "highest_filled_state_shares": {"Si": 0.0, "O": 0.93, "Hf": 0.03, "Ti": 0.03, "Be": 0.0}, "lowest_empty_state_shares": {"Si": 0.01, "O": 0.21, "Hf": 0.02, "Ti": 0.76, "Be": 0.01}, "threshold_shift_V": -0.108, "largest_force_left_eV_per_angstrom": 0.085, "dopants": {"Be": {"effective_coordination_number": 2.94, "oxygen_bond_angstrom": 1.576, "share_of_its_oxygens_on_Si": 0.6, "share_of_its_oxygens_on_Hf": 0.0}, "Ti": {"effective_coordination_number": 4.32, "oxygen_bond_angstrom": 1.875, "share_of_its_oxygens_on_Si": 0.22, "share_of_its_oxygens_on_Hf": 0.61}}, "Si_O_Si_bridges": 44, "oxygens_on_one_Si": 8, "O_O_bonds": 0}, "structure_from_the_learned_potentials": {"cell_angstrom": [10.5, 10.5, 29.0], "elements": "Si O Si Si Si O O O O Si O O Si O O O O O Si O O Si O O Si Si O Si O Si O O O O Si O O Si O Si O O O Si Si O Si Si Si O Si O O O Si O O O O O O O O Si O O O O O Si O O Hf O Hf O O O O O O Hf O O O Hf Hf O Hf O O Hf Hf Hf O O Hf O Hf O O Hf Hf Hf O Hf O O O Hf O O Hf Hf Hf O O O O O O Hf O O Hf O O O O O O O O O O Hf O O Hf Hf O O O O O Ti O O O O Be Ti Be O O O Ti O Ti O O Ti O O O Ti", "tags": "0000100111000100000111001101100111011011100001101100001110011011110010002212121222122121222221112111211221222211221221211221112222211111121111111111111111111111111111", "positions_angstrom": [[8.664, 9.329, 6.476], [10.185, 8.838, 6.415], [7.684, 6.596, 6.329], [7.259, 2.282, 8.755], [7.54, 7.309, 11.889], [2.057, 10.131, 6.397], [5.978, 1.662, 7.961], [2.722, 5.411, 11.463], [6.505, 7.071, 17.783], [2.831, 2.411, 9.318], [9.453, 3.037, 5.482], [3.985, 9.291, 7.872], [4.941, 5.082, 6.502], [9.825, 10.304, 9.544], [10.035, 4.465, 7.731], [1.264, 8.725, 8.461], [8.048, 9.364, 7.996], [1.68, 3.224, 8.528], [7.469, 8.053, 8.795], [4.875, 9.44, 10.47], [3.538, 7.33, 9.695], [1.316, 1.139, 11.509], [6.226, 5.941, 5.986], [8.746, 0.332, 5.866], [5.285, 4.405, 9.434], [3.873, 6.434, 11.02], [8.416, 2.32, 7.64], [9.03, 0.606, 10.749], [4.199, 3.218, 9.537], [5.539, 1.998, 6.415], [4.389, 0.881, 6.145], [0.609, 6.49, 12.498], [0.141, 8.076, 10.631], [7.824, 1.445, 10.026], [3.386, 0.126, 7.186], [2.334, 2.191, 10.85], [0.517, 4.93, 10.212], [2.026, 5.938, 6.35], [8.536, 10.191, 11.945], [4.998, 8.964, 12.026], [6.76, 3.73, 9.337], [6.88, 1.986, 5.492], [7.811, 8.13, 5.728], [4.512, 8.522, 9.173], [0.859, 4.606, 8.645], [10.255, 1.576, 11.315], [0.22, 4.036, 14.364], [1.22, 8.806, 6.839], [1.136, 5.192, 11.702], [5.146, 5.462, 10.666], [9.922, 4.499, 6.102], [8.8, 5.603, 5.707], [1.813, 5.718, 7.95], [5.887, 7.891, 8.655], [0.01, 7.943, 12.226], [0.802, 4.047, 12.797], [6.506, 8.457, 12.43], [4.932, 5.23, 8.106], [3.539, 5.602, 5.884], [1.631, 10.25, 10.698], [1.574, 1.045, 13.144], [0.9, 5.006, 5.586], [4.164, 7.554, 12.172], [0.612, 9.359, 9.786], [7.808, 7.643, 10.33], [7.252, 5.86, 12.531], [4.967, 3.49, 6.191], [1.839, 7.519, 6.096], [1.378, 6.907, 18.148], [8.409, 1.913, 6.068], [7.998, 6.759, 7.943], [3.024, 1.074, 8.43], [6.266, 5.282, 21.992], [7.377, 3.532, 21.702], [4.788, 10.304, 19.428], [10.098, 0.029, 21.504], [3.171, 0.368, 18.263], [7.708, 1.783, 23.516], [9.585, 0.4, 14.312], [4.899, 1.779, 23.468], [10.098, 3.525, 21.5], [3.601, 0.029, 23.091], [9.092, 3.544, 14.23], [2.129, 0.028, 21.699], [7.379, 0.034, 21.702], [2.196, 8.905, 18.027], [1.014, 1.779, 21.981], [6.0, 5.304, 19.862], [1.016, 8.779, 21.984], [2.457, 8.78, 23.513], [2.456, 1.782, 23.507], [8.853, 3.529, 23.089], [1.015, 5.278, 21.982], [9.614, 3.675, 19.401], [8.885, 8.727, 19.2], [7.956, 3.809, 18.11], [6.266, 8.783, 21.99], [9.546, 8.305, 15.006], [10.124, 7.119, 19.337], [0.744, 5.125, 19.864], [4.85, 0.032, 21.508], [4.963, 7.154, 19.292], [1.976, 4.968, 18.146], [8.853, 0.031, 23.091], [7.71, 5.28, 23.518], [1.633, 1.756, 18.173], [10.151, 1.78, 23.46], [4.9, 5.281, 23.466], [2.128, 7.029, 21.7], [6.263, 1.782, 21.991], [4.615, 10.253, 12.91], [5.398, 3.184, 17.406], [3.602, 7.028, 23.092], [3.599, 3.529, 23.091], [9.847, 10.379, 19.427], [10.096, 7.028, 21.5], [4.899, 8.779, 23.463], [6.056, 8.788, 19.921], [2.456, 5.279, 23.512], [2.921, 3.136, 18.922], [0.739, 1.701, 19.885], [8.855, 7.03, 23.092], [7.709, 8.786, 23.517], [1.494, 8.406, 16.181], [4.783, 3.754, 19.361], [3.747, 2.229, 14.597], [4.848, 7.03, 21.507], [10.151, 5.277, 23.457], [4.848, 3.529, 21.508], [2.128, 3.531, 21.695], [10.151, 8.774, 23.46], [7.726, 5.394, 15.902], [0.612, 0.01, 17.829], [3.013, 4.406, 16.462], [5.003, 10.385, 15.598], [6.005, 8.917, 16.673], [8.786, 5.572, 19.464], [7.378, 7.033, 21.707], [7.104, 1.952, 18.007], [7.108, 4.708, 14.204], [8.13, 1.534, 16.372], [0.867, 8.855, 19.822], [8.69, 1.627, 19.26], [5.752, 1.849, 19.749], [7.107, 0.436, 13.981], [5.248, 0.874, 14.22], [9.422, 6.781, 17.36], [4.258, 8.283, 17.439], [3.52, 8.665, 19.692], [0.315, 5.477, 15.129], [0.446, 10.486, 13.666], [8.321, 9.378, 13.88], [2.178, 2.11, 14.209], [1.098, 2.835, 15.016], [7.112, 8.646, 15.073], [3.683, 5.551, 19.006], [7.856, 5.774, 17.662], [0.458, 3.471, 17.874], [0.11, 7.262, 15.872], [6.53, 2.741, 14.397], [0.63, 9.134, 13.047], [8.293, 1.763, 14.652], [8.91, 7.787, 12.661], [6.27, 10.486, 17.929], [5.212, 4.97, 14.809], [4.438, 3.676, 15.738]]}, "structure_after_r2SCAN": {"cell_angstrom": [10.5, 10.5, 29.0], "elements": "Si O Si Si Si O O O O Si O O Si O O O O O Si O O Si O O Si Si O Si O Si O O O O Si O O Si O Si O O O Si Si O Si Si Si O Si O O O Si O O O O O O O O Si O O O O O Si O O Hf O Hf O O O O O O Hf O O O Hf Hf O Hf O O Hf Hf Hf O O Hf O Hf O O Hf Hf Hf O Hf O O O Hf O O Hf Hf Hf O O O O O O Hf O O Hf O O O O O O O O O O Hf O O Hf Hf O O O O O Ti O O O O Be Ti Be O O O Ti O Ti O O Ti O O O Ti", "tags": "0000100111000100000111001101100111011011100001101100001110011011110010002212121222122121222221112111211221222211221221211221112222211111121111111111111111111111111111", "positions_angstrom": [[8.664, 9.329, 6.476], [10.185, 8.838, 6.415], [7.684, 6.596, 6.329], [7.259, 2.282, 8.755], [7.575, 7.355, 11.809], [2.057, 10.131, 6.397], [5.978, 1.662, 7.961], [2.722, 5.452, 11.504], [6.258, 7.315, 17.425], [2.835, 2.413, 9.312], [9.453, 3.037, 5.482], [3.985, 9.291, 7.872], [4.941, 5.082, 6.502], [9.868, 10.333, 9.487], [10.035, 4.465, 7.731], [1.264, 8.725, 8.461], [8.048, 9.364, 7.996], [1.68, 3.224, 8.528], [7.469, 8.053, 8.795], [4.866, 9.466, 10.439], [3.536, 7.331, 9.694], [1.331, 1.135, 11.499], [6.226, 5.941, 5.986], [8.746, 0.332, 5.866], [5.282, 4.411, 9.434], [3.875, 6.455, 11.032], [8.416, 2.32, 7.64], [9.074, 0.634, 10.681], [4.202, 3.219, 9.535], [5.539, 1.998, 6.415], [4.389, 0.881, 6.145], [0.533, 6.454, 12.511], [0.163, 8.064, 10.61], [7.839, 1.468, 10.025], [3.386, 0.126, 7.186], [2.353, 2.19, 10.85], [0.543, 4.877, 10.25], [2.026, 5.938, 6.35], [8.582, 10.175, 11.839], [4.994, 8.994, 11.993], [6.757, 3.728, 9.341], [6.88, 1.986, 5.492], [7.811, 8.13, 5.728], [4.512, 8.522, 9.173], [0.859, 4.606, 8.645], [10.28, 1.597, 11.282], [0.294, 4.074, 14.488], [1.22, 8.806, 6.839], [1.156, 5.173, 11.747], [5.129, 5.465, 10.666], [9.922, 4.499, 6.102], [8.8, 5.603, 5.707], [1.813, 5.718, 7.95], [5.887, 7.891, 8.655], [0.002, 7.936, 12.199], [0.958, 4.061, 12.944], [6.504, 8.458, 12.344], [4.932, 5.23, 8.106], [3.539, 5.602, 5.884], [1.643, 10.246, 10.696], [1.574, 1.061, 13.136], [0.9, 5.006, 5.586], [4.148, 7.597, 12.165], [0.627, 9.36, 9.78], [7.897, 7.727, 10.289], [7.346, 5.844, 12.265], [4.967, 3.49, 6.191], [1.839, 7.519, 6.096], [1.074, 7.287, 17.624], [8.409, 1.913, 6.068], [7.998, 6.759, 7.943], [3.024, 1.074, 8.43], [5.99, 5.61, 21.53], [7.101, 3.86, 21.239], [4.515, 10.617, 18.976], [9.823, 0.357, 21.042], [2.908, 0.729, 17.808], [7.432, 2.111, 23.053], [9.616, 0.489, 14.209], [4.623, 2.107, 23.005], [9.822, 3.853, 21.038], [3.325, 0.357, 22.628], [9.196, 3.632, 14.27], [1.853, 0.356, 21.236], [7.103, 0.362, 21.24], [1.968, 9.308, 17.645], [0.738, 2.107, 21.519], [5.689, 5.603, 19.402], [0.74, 9.107, 21.521], [2.181, 9.108, 23.051], [2.18, 2.11, 23.044], [8.577, 3.857, 22.626], [0.74, 5.606, 21.52], [9.399, 3.98, 18.977], [8.626, 9.081, 18.689], [7.786, 4.096, 17.655], [5.99, 9.111, 21.528], [9.501, 8.459, 14.862], [9.851, 7.449, 18.907], [0.51, 5.478, 19.361], [4.574, 0.36, 21.045], [4.654, 7.447, 18.874], [1.669, 5.286, 17.531], [8.577, 0.359, 22.628], [7.434, 5.608, 23.056], [1.342, 2.095, 17.543], [9.875, 2.108, 22.998], [4.624, 5.608, 23.004], [1.852, 7.357, 21.238], [5.987, 2.11, 21.529], [4.644, 10.305, 12.838], [5.223, 3.528, 17.039], [3.326, 7.356, 22.63], [3.323, 3.857, 22.628], [9.586, 10.743, 18.958], [9.82, 7.356, 21.038], [4.624, 9.107, 23.001], [5.769, 9.079, 19.474], [2.18, 5.607, 23.05], [2.608, 3.486, 18.312], [0.481, 2.052, 19.358], [8.58, 7.357, 22.629], [7.434, 9.113, 23.055], [1.463, 8.771, 15.747], [4.433, 4.09, 18.909], [3.728, 2.439, 14.3], [4.572, 7.358, 21.045], [9.875, 5.605, 22.994], [4.572, 3.857, 21.046], [1.852, 3.859, 21.233], [9.876, 9.102, 22.997], [7.569, 5.701, 15.534], [0.364, 0.309, 17.36], [2.988, 4.825, 15.984], [5.056, 10.754, 15.42], [5.991, 9.206, 16.498], [8.504, 5.875, 19.111], [7.102, 7.361, 21.245], [6.867, 2.274, 17.684], [7.095, 4.79, 13.952], [8.109, 1.546, 16.268], [0.578, 9.19, 19.378], [8.393, 1.991, 18.994], [5.446, 2.196, 19.324], [7.162, 0.658, 13.7], [5.295, 1.11, 13.986], [9.199, 7.0, 17.006], [4.136, 8.764, 17.135], [3.207, 8.994, 19.299], [0.473, 5.512, 15.29], [0.504, 10.453, 13.696], [8.335, 9.536, 13.71], [2.189, 2.175, 14.109], [1.16, 2.799, 15.162], [7.077, 8.945, 14.902], [3.346, 5.899, 18.51], [7.63, 6.035, 17.327], [0.144, 3.807, 17.402], [0.144, 7.498, 15.692], [6.551, 2.866, 14.336], [0.652, 9.128, 12.992], [8.324, 1.853, 14.569], [8.908, 7.823, 12.624], [6.128, 10.831, 17.682], [5.176, 5.122, 14.277], [4.351, 3.957, 15.342]]}, "run_times": ["melt and quench of 2 cells with the learned potential PET-MAD, 64 runs (166 atoms): 2,324 to 5,666 s each on 4 vCPUs (AMD EPYC, Intel Xeon).", "r²SCAN relaxation, 128 runs (166 atoms): 115 to 806 s each on 16 vCPUs (AMD EPYC, Intel Xeon).", "HSE06 single point, 4 runs (166 atoms): 637 to 804 s each on 16 vCPUs (AMD EPYC, Intel Xeon)."]}